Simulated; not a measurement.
{"formula": "CuGa", "space_group": "C2/m", "property": "relaxed structure and formation energy", "method": {"name": "r²SCAN", "program": "dft", "known_error": "On alloys and other crystals with few anions or none in our tests, it missed measured formation enthalpies by 0.05 eV per atom and volumes by 1.5% on average. Its competing phases and elements may have used any of our builds. Put on one zero, their energies agreed within 0.13 meV per atom in nine of ten, but about one magnetic run in fifty ended in another state."}, "notes": ["A learned potential took the relaxation's first steps, and DFT finished it. No distortion of lower symmetry was looked for, except any that an order of spins or orbitals brings, so the crystal may be unstable against one.", "The hull is built from a list of measured and predicted phases of these elements, in the same method. Most of those were relaxed by a learned potential and then loosely by DFT, which in a few left the potential's cell as it was.", "In our tests the cohesive energies of 22 transition metals missed by 0.4 eV per atom on average, and a compound carries its elements' errors in proportion.", "The states at the Fermi level are averaged over about 0.1 eV.", "The formation energy is relative to fcc Cu and α-Ga."], "structure": {"cell": {"a": 8.191, "b": 3.001, "c": 5.861, "beta": 128.96}, "sites": [["Cu", "4i", 0.1918, 0, 0.1154], ["Ga", "4i", 0.4356, 0, 0.6688]], "relaxed_in": "r²SCAN", "before_relaxation": {"source": "a calculated one from the Alexandria database", "space_group": "C2/m", "cell": {"a": 8.425, "b": 2.932, "c": 6.072, "beta": 129.41}, "sites": [["Cu", "4i", 0.1921, 0, 0.1173], ["Ga", "4i", 0.4367, 0, 0.6653]]}}, "values": {"formation_energy_eV_per_atom": -0.062, "energy_above_hull_meV_per_atom": 54, "cohesive_energy_eV_per_atom": 3.43, "band_gap_eV": 0.0, "states_at_fermi_level_per_eV_per_atom": 0.2, "unenhanced_sommerfeld_coefficient_mJ_per_K2_per_mol_of_atoms": 0.48, "density_g_per_cm3": 7.9, "volume_Å3_per_atom": 14.0, "magnetic_order": "none", "dimensions_of_bonding": 3, "is_polar": false, "nearest_neighbours_Å": {"Cu–Ga": 2.46}, "neighbours": {"Cu": "6 Ga (1 at 2.46, 1 at 2.52 and 4 at 2.57 Å) and 5 Cu (1 at 2.52, 2 at 2.57 and 2 at 3.00 Å)", "Ga": "6 Cu (1 at 2.46, 1 at 2.52 and 4 at 2.57 Å) and 5 Ga (1 at 2.77, 2 at 2.80 and 2 at 3.00 Å)"}, "lowest_mixture_of_other_formulas": [{"formula": "Cu10Ga7", "space_group": "C2/m", "share_of_atoms": 0.654, "formation_energy_eV_per_atom": -0.121, "structure_is_by_analogy": true}, {"formula": "CuGa2", "space_group": "Fm-3m", "share_of_atoms": 0.346, "formation_energy_eV_per_atom": -0.099, "structure_is_by_analogy": true}], "energy_above_that_mixture_meV_per_atom": 51}, "notes_on_the_results": {"notes": ["The crystal lies 54 meV per atom above another structure of this formula, one from our own calculations in space group C2/m too but with its atoms arranged differently. That structure has a formation energy of −0.116 eV per atom and 14.1 Å³ per atom, and is listed with 8 atoms in its primitive cell. On its own mesh of k-points, that structure's gap is zero in r²SCAN.", "The CuGa₂ in the mixture lies 21 meV per atom below a measured form, which is in space group P4/mmm (COD 1524302).", "No lower state came from starting with parallel spins."]}, "run_times": {"relaxation_and_ground_state": ["The learned potential PET-MAD, first guess at the structure, which DFT may not use (4 atoms): 16 s on 4 vCPUs (Intel Xeon).", "r²SCAN single point, 4 runs (4 atoms): from 12 s (576 k-points, light settings) to 17 s (576 k-points, spin-polarised, light settings) on 4 vCPUs, summing to 56 s.", "r²SCAN relaxation, 2 runs (4 atoms): 13 s (756 k-points, 6 steps) and 38 s (3,993 k-points, 7 steps) on 16 vCPUs (Intel Xeon).", "r²SCAN single point with band energies (4 atoms, 756 k-points, bands at 962 k-points): 10 s on 16 vCPUs (Intel Xeon).", "Together these used 21 vCPU-minutes."]}}